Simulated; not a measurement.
{"formula": "Cs2WBr6", "space_group": "Fm-3m", "property": "altermagnetism and spin splitting", "method": {"name": "r²SCAN+U+rVV10 (U = 3 eV on W)", "program": "dft", "known_error": "Its classing of a given order agreed with a second analysis for all 137 antiferromagnets in our tests, so it is as sure as the calculated order and structure."}, "notes": ["In the calculated order, spins are opposed in half of the W–W pairs at 7.55 Å and in all at 10.68 Å. The real crystal's pattern can be another.", "The values leave out spin–orbit coupling.", "The remaining notes are on the crystal's structure and ground state.", "The magnetic orders were compared without spin–orbit coupling, which is strong on W, and can change which is lowest.", "r²SCAN+U+rVV10 can choose the wrong magnetic order, or give one to a crystal that really has none."], "caution": "The crystal's structure or ground state is in some doubt; see the notes after the results.", "values": {"is_altermagnet": false, "largest_spin_moment_within_a_sphere_μB": 1.41}, "structure": {"cell": {"a": 10.678}, "sites": [["Cs", "8c", 0.25, 0.25, 0.25], ["W", "4a", 0, 0, 0], ["Br", "24e", 0.2397, 0, 0]], "relaxed_in": "r²SCAN+U+rVV10 (U = 3 eV on W)", "starting_structure": "a measured one from the Crystallography Open Database"}, "ground_state": {"method": "r²SCAN+U+rVV10", "program": "dft", "energy_above_hull_meV_per_atom": 0, "magnetic_order": "antiferromagnetic"}, "notes_on_the_results": {"notes": ["It isn't an altermagnet, since a translation takes one spin's atoms to the other's, which makes the two spins' bands the same at every k-point. None of the orders that were searched is one.", "The remaining notes are on the crystal's structure and ground state.", "The spins lie 7.6 Å or more apart and hardly couple, so they would be paramagnetic at all but the lowest temperatures.", "The gap in r²SCAN+U+rVV10 may be too narrow, but a U on Mo or W can also open a gap in a crystal that is really a metal."]}}